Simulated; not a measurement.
{"material": "amorphous Si₀.₆Hf₀.₄O₂ on InGaAs₂", "family": "amorphous insulators on silicon, germanium and other cubic channels", "design": {"channel": "InGaAs2", "host": "Si", "guest": "Hf", "share": 0.4, "nitrogen": 0}, "what": "one periodic stack of amorphous Si₀.₆Hf₀.₄O₂ and InGaAs₂(001), with two interfaces", "formula": "Ga24Hf20In24As40O112Si30", "method": "A stack is periodic, with two abrupt interfaces on InGaAs₂(001), and has no native oxide, interlayer, hydrogen or fixed charge. Both of the channel's faces end in Ga and In. The insulator has just enough extra anions to take the electrons of the faces' cut bonds. The channel is an unstrained, ordered cell of eight atoms, and not a random alloy. The insulator was melted and quenched between the faces by the learned potential PET-MAD, with every mass set to 25 u, under restraints that keep the channel whole, its back bonds free of anions, the anions apart and the film unpolarised. Then r²SCAN relaxed it for up to about eight steps at one k-point, with the channel's inner planes held, and lined up the two sides by the potentials at their atoms. The insulator's edges are medians over 6 cells of the glass alone, which PET-MAD quenched and r²SCAN relaxed. They are from PBE0 with 1/ε∞ of exact exchange, in one snapshot of PET-MAD's zero-point and 300 K vibrations. The channel's edges are HSE06's at r²SCAN's lattice, with the valence edge raised as spin–orbit coupling raises r²SCAN's. The code is our DFT code, but for the channel's lattice and spin–orbit shift and the glass's ε∞, which are VASP's.", "check_against_measurements": {"summary": "This method failed its check, against internal photoemission from one group on 12 channels and photoemission from seven groups on silicon. Between channels, a change in the insulator's conduction edge over the channel's valence edge was 0.68 eV off (root mean square), where 0.5 was allowed and predicting no change gives 0.70. A change of insulator was 0.69 eV off for electrons, against 0.64, and 0.87 for holes, against 0.92. Without silica, both were about twice as far off as predicting no change. Against internal photoemission, the conduction edges of insulators other than silica lay 0.5 eV too low on silicon, on average, and 0.5 eV too high on germanium. Barriers for holes were 0.7 eV too high on average, and Al₂O₃'s and HfO₂'s on silicon 0.9 to 2.3 eV too high. Nine of the alloy channels weren't compared, SiGe among them. The channel's gap, which the barrier for electrons subtracts, is unchecked, as are the density, the permittivity and the bonds.", "properties": {}}, "caveats": ["The potential feels no long-range field, and it sets where the ions near the interface end up, and so the interface's dipole. Melting eight pairs again in r²SCAN moved their mean barriers by up to 0.7 eV, and the standard errors leave that out.", "A stack has a gap if r²SCAN gives it over 0.3 eV at its one k-point. The others are averaged in, and the mean is unsound if they are the majority.", "By our own rule, a cell is partly crystallised if its cations' strongest Bragg peak is over half a perfect crystal's. Glassy ones have 0.15 to 0.4 of it, and some lie between.", "The hybrid's gaps of these glasses can miss those of real films by about 2 eV either way. Silica's is 9.9 eV against a measured 8.9 (Afanas'ev and Stesmans, 2000)."], "this_stack": {"electron_barrier_ev": 3.494, "hole_barrier_ev": 3.965, "r2scan_gap_at_one_k_point_ev": 1.339}, "mean_of_all_stacks": {"electron_barrier_ev": 3.613, "hole_barrier_ev": 3.847, "percent_with_a_gap": 100.0}, "partly_crystallised": false, "strongest_bragg_peak_of_the_cations": 0.184, "mean_atom_of_the_channel_faces": {"bonds_to_insulator_anions": 2.188, "bonds_to_insulator_cations": 0.188, "bonds_along_the_face": 0.0, "share_with_under_four_bonds": 0.0}, "largest_force_left_ev_angstrom": 0.066, "quench_ps": 13.8, "structure_from_learned_potential": {"lattice_angstrom": [[11.782, 0.0, 0.0], [0.0, 11.782, 0.0], [0.0, 0.0, 33.382]], "sites_fractional": [["Ga", 0.0065, 0.9279, 0.4546], ["In", 0.296, 0.2984, 0.4494], ["Ga", 0.9898, 0.4994, 0.419], ["In", 0.2495, 0.714, 0.4385], ["Ga", 0.5207, 0.0388, 0.4346], ["In", 0.7802, 0.2733, 0.4305], ["Ga", 0.525, 0.4786, 0.4346], ["In", 0.7918, 0.7738, 0.4534], ["As", 0.1211, 0.3593, 0.3953], ["As", 0.3841, 0.1496, 0.3957], ["As", 0.1314, 0.8717, 0.3992], ["As", 0.3989, 0.6112, 0.3971], ["As", 0.63, 0.3727, 0.386], ["As", 0.9077, 0.119, 0.4005], ["As", 0.6279, 0.8784, 0.4037], ["As", 0.8762, 0.6515, 0.3914], ["Ga", 0.9994, 0.2453, 0.3521], ["In", 0.2552, 0.0099, 0.3541], ["Ga", 0.0069, 0.7595, 0.3513], ["In", 0.2477, 0.4956, 0.3527], ["Ga", 0.5015, 0.2537, 0.3489], ["In", 0.7573, 0.0063, 0.3562], ["Ga", 0.5097, 0.7581, 0.3554], ["In", 0.7586, 0.5128, 0.3489], ["As", 0.1151, 0.125, 0.3088], ["As", 0.385, 0.375, 0.3088], ["As", 0.1151, 0.625, 0.3088], ["As", 0.385, 0.875, 0.3088], ["As", 0.6151, 0.125, 0.3088], ["As", 0.885, 0.375, 0.3088], ["As", 0.6151, 0.625, 0.3088], ["As", 0.885, 0.875, 0.3088], ["Ga", 0.0, 0.0, 0.2647], ["In", 0.25, 0.25, 0.2647], ["Ga", 0.0, 0.5, 0.2647], ["In", 0.25, 0.75, 0.2647], ["Ga", 0.5, 0.0, 0.2647], ["In", 0.75, 0.25, 0.2647], ["Ga", 0.5, 0.5, 0.2647], ["In", 0.75, 0.75, 0.2647], ["As", 0.1151, 0.375, 0.2206], ["As", 0.385, 0.125, 0.2206], ["As", 0.1151, 0.875, 0.2206], ["As", 0.385, 0.625, 0.2206], ["As", 0.6151, 0.375, 0.2206], ["As", 0.885, 0.125, 0.2206], ["As", 0.6151, 0.875, 0.2206], ["As", 0.885, 0.625, 0.2206], ["Ga", 0.0, 0.25, 0.1765], ["In", 0.25, 0.0, 0.1765], ["Ga", 0.0, 0.75, 0.1765], ["In", 0.25, 0.5, 0.1765], ["Ga", 0.5, 0.25, 0.1765], ["In", 0.75, 0.0, 0.1765], ["Ga", 0.5, 0.75, 0.1765], ["In", 0.75, 0.5, 0.1765], ["As", 0.1151, 0.125, 0.1323], ["As", 0.385, 0.375, 0.1323], ["As", 0.1151, 0.625, 0.1323], ["As", 0.385, 0.875, 0.1323], ["As", 0.6151, 0.125, 0.1323], ["As", 0.885, 0.375, 0.1323], ["As", 0.6151, 0.625, 0.1323], ["As", 0.885, 0.875, 0.1323], ["Ga", 0.9947, 0.0058, 0.0927], ["In", 0.2594, 0.2453, 0.0857], ["Ga", 0.9977, 0.4977, 0.091], ["In", 0.2669, 0.7352, 0.0897], ["Ga", 0.5033, 0.9997, 0.0854], ["In", 0.7469, 0.2534, 0.0868], ["Ga", 0.4892, 0.5023, 0.0858], ["In", 0.7425, 0.7585, 0.089], ["As", 0.1095, 0.3757, 0.0442], ["As", 0.395, 0.1212, 0.0376], ["As", 0.1389, 0.8922, 0.0598], ["As", 0.3688, 0.615, 0.0349], ["As", 0.614, 0.3897, 0.043], ["As", 0.8641, 0.0979, 0.0474], ["As", 0.6204, 0.876, 0.0379], ["As", 0.8781, 0.6222, 0.0511], ["Ga", 0.9972, 0.2191, 0.0159], ["In", 0.2261, 0.004, 0.9997], ["Ga", 0.0133, 0.7607, 0.0289], ["In", 0.1681, 0.5393, 0.993], ["Ga", 0.5497, 0.2357, 0.9984], ["In", 0.7872, 0.9403, 0.9853], ["Ga", 0.5019, 0.7453, 0.9954], ["In", 0.7175, 0.5477, 0.9998], ["O", 0.2453, 0.9687, 0.5164], ["Si", 0.2741, 0.603, 0.8735], ["O", 0.1804, 0.9082, 0.9466], ["Si", 0.9368, 0.5346, 0.9314], ["O", 0.7333, 0.6331, 0.762], ["O", 0.1892, 0.8961, 0.7762], ["O", 0.9716, 0.1298, 0.7526], ["O", 0.6287, 0.9651, 0.5923], ["O", 0.8956, 0.4109, 0.5304], ["O", 0.6394, 0.2903, 0.6893], ["O", 0.0008, 0.5267, 0.8097], ["O", 0.7018, 0.5058, 0.696], ["O", 0.6675, 0.5012, 0.551], ["O", 0.6147, 0.4291, 0.6276], ["Si", 0.0938, 0.9875, 0.6522], ["O", 0.429, 0.5948, 0.5248], ["Si", 0.3508, 0.3694, 0.8625], ["Hf", 0.7846, 0.487, 0.4962], ["O", 0.9533, 0.8715, 0.9954], ["O", 0.7052, 0.213, 0.9877], ["O", 0.1766, 0.237, 0.6291], ["Hf", 0.0492, 0.7105, 0.5755], ["O", 0.0215, 0.8842, 0.6338], ["O", 0.5974, 0.1554, 0.462], ["Si", 0.7142, 0.4558, 0.5959], ["O", 0.8992, 0.5051, 0.7365], ["Si", 0.6887, 0.2191, 0.8712], ["Si", 0.4095, 0.1608, 0.7385], ["O", 0.0279, 0.0092, 0.5032], ["O", 0.2878, 0.5719, 0.6481], ["Si", 0.6536, 0.8995, 0.8234], ["O", 0.3861, 0.7995, 0.78], ["O", 0.1288, 0.0955, 0.5662], ["O", 0.8378, 0.6897, 0.8311], ["O", 0.3784, 0.2528, 0.8847], ["O", 0.4789, 0.2226, 0.9515], ["Si", 0.6803, 0.4192, 0.8115], ["Si", 0.7184, 0.6608, 0.8093], ["Si", 0.9019, 0.8952, 0.6097], ["O", 0.536, 0.1269, 0.7291], ["Hf", 0.1844, 0.0456, 0.7475], ["O", 0.2997, 0.6227, 0.8271], ["O", 0.8031, 0.8907, 0.6424], ["O", 0.9311, 0.4849, 0.8852], ["Hf", 0.3248, 0.8778, 0.917], ["O", 0.4086, 0.9813, 0.4665], ["Hf", 0.8411, 0.0287, 0.5195], ["O", 0.6123, 0.555, 0.4702], ["O", 0.6334, 0.7663, 0.8136], ["O", 0.7258, 0.9131, 0.8637], ["O", 0.2655, 0.9087, 0.8552], ["O", 0.0061, 0.62, 0.5272], ["O", 0.5383, 0.255, 0.5345], ["O", 0.9891, 0.7778, 0.4738], ["O", 0.8659, 0.4364, 0.4465], ["O", 0.89, 0.7638, 0.5918], ["O", 0.4342, 0.39, 0.8261], ["Hf", 0.6269, 0.9395, 0.6494], ["O", 0.3512, 0.1634, 0.5147], ["O", 0.0178, 0.848, 0.8803], ["O", 0.3205, 0.1343, 0.7016], ["O", 0.2464, 0.4325, 0.4827], ["O", 0.0984, 0.1287, 0.9818], ["Si", 0.5877, 0.9295, 0.5485], ["O", 0.092, 0.7456, 0.8158], ["O", 0.7533, 0.2705, 0.9105], ["O", 0.7789, 0.138, 0.8468], ["O", 0.7841, 0.0646, 0.9362], ["Si", 0.1705, 0.5606, 0.6253], ["Si", 0.4567, 0.1605, 0.9094], ["O", 0.3471, 0.363, 0.5553], ["O", 0.9927, 0.266, 0.5827], ["O", 0.5281, 0.9549, 0.8286], ["Si", 0.4555, 0.3992, 0.7783], ["Hf", 0.0807, 0.398, 0.8856], ["O", 0.694, 0.3374, 0.4845], ["O", 0.1067, 0.9907, 0.7], ["O", 0.9593, 0.6668, 0.918], ["Hf", 0.3494, 0.0913, 0.6424], ["O", 0.89, 0.9823, 0.5732], ["Si", 0.7854, 0.1972, 0.9495], ["Si", 0.9266, 0.4522, 0.7799], ["O", 0.7214, 0.9622, 0.7867], ["O", 0.0918, 0.6973, 0.9841], ["O", 0.786, 0.5621, 0.6118], ["Si", 0.1244, 0.9829, 0.5379], ["Si", 0.1394, 0.3367, 0.6622], ["Hf", 0.2918, 0.506, 0.5319], ["O", 0.2378, 0.3719, 0.6924], ["O", 0.018, 0.0947, 0.6355], ["O", 0.1391, 0.5661, 0.8758], ["O", 0.4185, 0.8363, 0.9624], ["O", 0.2313, 0.6331, 0.7306], ["O", 0.1205, 0.2662, 0.9202], ["Hf", 0.7755, 0.7086, 0.6412], ["O", 0.6925, 0.0702, 0.6805], ["Si", 0.03, 0.2431, 0.734], ["Si", 0.6594, 0.1691, 0.7114], ["O", 0.0055, 0.0704, 0.908], ["Si", 0.0432, 0.1676, 0.938], ["O", 0.336, 0.4834, 0.8897], ["O", 0.6137, 0.6611, 0.9742], ["Hf", 0.5889, 0.6346, 0.5237], ["Si", 0.5728, 0.27, 0.4877], ["Si", 0.879, 0.2992, 0.5575], ["Si", 0.0764, 0.1738, 0.6016], ["Hf", 0.0976, 0.9158, 0.8315], ["O", 0.3524, 0.0673, 0.7698], ["Hf", 0.8258, 0.0888, 0.7903], ["O", 0.8107, 0.3999, 0.7977], ["O", 0.0308, 0.285, 0.6884], ["O", 0.1022, 0.4429, 0.6353], ["O", 0.5933, 0.3998, 0.7741], ["O", 0.5842, 0.7931, 0.5414], ["Si", 0.4088, 0.2415, 0.5523], ["Si", 0.6077, 0.4199, 0.6766], ["Hf", 0.9873, 0.6508, 0.8522], ["O", 0.4648, 0.9857, 0.6544], ["Si", 0.0656, 0.6695, 0.4878], ["O", 0.0087, 0.3417, 0.7684], ["Si", 0.7905, 0.5803, 0.7223], ["O", 0.2199, 0.3499, 0.8443], ["O", 0.4736, 0.351, 0.466], ["O", 0.0066, 0.2858, 0.8479], ["O", 0.2202, 0.9917, 0.6334], ["O", 0.0991, 0.8617, 0.5583], ["Hf", 0.3276, 0.5115, 0.7032], ["O", 0.6651, 0.5462, 0.8292], ["O", 0.1875, 0.5726, 0.5757], ["O", 0.9414, 0.9894, 0.8253], ["O", 0.8327, 0.5016, 0.958], ["O", 0.7673, 0.6604, 0.501], ["O", 0.6813, 0.9822, 0.5181], ["O", 0.401, 0.2837, 0.7584], ["O", 0.2995, 0.7112, 0.9015], ["O", 0.0589, 0.4765, 0.9456], ["O", 0.8369, 0.6792, 0.6936], ["O", 0.079, 0.6609, 0.6305], ["O", 0.7808, 0.3361, 0.5891], ["Hf", 0.8661, 0.9771, 0.8853], ["O", 0.4818, 0.4556, 0.6883], ["O", 0.8501, 0.9438, 0.4644], ["O", 0.6522, 0.3255, 0.8447], ["Hf", 0.3755, 0.9357, 0.8095], ["O", 0.2002, 0.6956, 0.4983], ["O", 0.3928, 0.0388, 0.9119], ["Hf", 0.2425, 0.7105, 0.7808], ["O", 0.7444, 0.1799, 0.7493], ["O", 0.3906, 0.504, 0.7601], ["Si", 0.3691, 0.023, 0.5097], ["O", 0.8462, 0.1922, 0.5286], ["O", 0.4019, 0.1753, 0.5942], ["O", 0.1614, 0.2198, 0.7495], ["O", 0.8591, 0.8681, 0.9311], ["Hf", 0.0211, 0.8146, 0.9422], ["O", 0.4607, 0.9821, 0.5425], ["O", 0.6255, 0.7683, 0.6511], ["O", 0.0856, 0.5901, 0.4488], ["O", 0.1511, 0.0822, 0.8116], ["O", 0.5767, 0.1493, 0.8846], ["Hf", 0.123, 0.2466, 0.8113], ["O", 0.9237, 0.2289, 0.96]]}, "structure_after_r2scan": {"lattice_angstrom": [[11.782, 0.0, 0.0], [0.0, 11.782, 0.0], [0.0, 0.0, 33.382]], "sites_fractional": [["Ga", 0.0069, 0.9165, 0.4554], ["In", 0.2944, 0.2898, 0.4504], ["Ga", 0.9876, 0.4944, 0.4191], ["In", 0.2457, 0.7005, 0.4394], ["Ga", 0.5194, 0.0354, 0.4343], ["In", 0.7799, 0.2681, 0.4318], ["Ga", 0.524, 0.4734, 0.4351], ["In", 0.7866, 0.7654, 0.4536], ["As", 0.1201, 0.3542, 0.396], ["As", 0.3828, 0.1471, 0.3956], ["As", 0.1318, 0.8633, 0.4002], ["As", 0.4, 0.6079, 0.3975], ["As", 0.6307, 0.3678, 0.3868], ["As", 0.9095, 0.1168, 0.4009], ["As", 0.6259, 0.8744, 0.4041], ["As", 0.8749, 0.648, 0.3917], ["Ga", 0.9973, 0.2442, 0.3519], ["In", 0.2526, 0.0062, 0.3548], ["Ga", 0.0056, 0.757, 0.3516], ["In", 0.2461, 0.4929, 0.3534], ["Ga", 0.5005, 0.2523, 0.349], ["In", 0.7567, 0.0049, 0.3571], ["Ga", 0.5089, 0.7569, 0.3554], ["In", 0.7559, 0.5098, 0.3494], ["As", 0.1151, 0.125, 0.3088], ["As", 0.385, 0.375, 0.3088], ["As", 0.1151, 0.625, 0.3088], ["As", 0.385, 0.875, 0.3088], ["As", 0.6151, 0.125, 0.3088], ["As", 0.885, 0.375, 0.3088], ["As", 0.6151, 0.625, 0.3088], ["As", 0.885, 0.875, 0.3088], ["Ga", 0.0, 0.0, 0.2647], ["In", 0.25, 0.25, 0.2647], ["Ga", 0.0, 0.5, 0.2647], ["In", 0.25, 0.75, 0.2647], ["Ga", 0.5, 0.0, 0.2647], ["In", 0.75, 0.25, 0.2647], ["Ga", 0.5, 0.5, 0.2647], ["In", 0.75, 0.75, 0.2647], ["As", 0.1151, 0.375, 0.2206], ["As", 0.385, 0.125, 0.2206], ["As", 0.1151, 0.875, 0.2206], ["As", 0.385, 0.625, 0.2206], ["As", 0.6151, 0.375, 0.2206], ["As", 0.885, 0.125, 0.2206], ["As", 0.6151, 0.875, 0.2206], ["As", 0.885, 0.625, 0.2206], ["Ga", 0.0, 0.25, 0.1765], ["In", 0.25, 0.0, 0.1765], ["Ga", 0.0, 0.75, 0.1765], ["In", 0.25, 0.5, 0.1765], ["Ga", 0.5, 0.25, 0.1765], ["In", 0.75, 0.0, 0.1765], ["Ga", 0.5, 0.75, 0.1765], ["In", 0.75, 0.5, 0.1765], ["As", 0.1151, 0.125, 0.1323], ["As", 0.385, 0.375, 0.1323], ["As", 0.1151, 0.625, 0.1323], ["As", 0.385, 0.875, 0.1323], ["As", 0.6151, 0.125, 0.1323], ["As", 0.885, 0.375, 0.1323], ["As", 0.6151, 0.625, 0.1323], ["As", 0.885, 0.875, 0.1323], ["Ga", 0.9967, 0.0033, 0.0922], ["In", 0.2591, 0.244, 0.0859], ["Ga", 0.9992, 0.4949, 0.0907], ["In", 0.2694, 0.7324, 0.0898], ["Ga", 0.5021, 0.9985, 0.0861], ["In", 0.749, 0.2507, 0.0867], ["Ga", 0.4911, 0.4999, 0.0859], ["In", 0.7431, 0.7566, 0.0892], ["As", 0.107, 0.3678, 0.0436], ["As", 0.3908, 0.1157, 0.038], ["As", 0.139, 0.8867, 0.0592], ["As", 0.3668, 0.6068, 0.0353], ["As", 0.614, 0.3843, 0.0429], ["As", 0.8606, 0.0894, 0.0472], ["As", 0.6156, 0.8728, 0.0389], ["As", 0.8761, 0.6167, 0.0512], ["Ga", 0.9943, 0.2101, 0.016], ["In", 0.2253, 0.9946, 0.9986], ["Ga", 0.0123, 0.7538, 0.0298], ["In", 0.1659, 0.5294, 0.9928], ["Ga", 0.5468, 0.2263, 0.0], ["In", 0.7814, 0.9267, 0.9862], ["Ga", 0.4981, 0.7377, 0.9973], ["In", 0.7148, 0.5434, 0.0002], ["O", 0.2453, 0.9642, 0.5169], ["Si", 0.2674, 0.5871, 0.8752], ["O", 0.1745, 0.8945, 0.946], ["Si", 0.9314, 0.5173, 0.9328], ["O", 0.7301, 0.6169, 0.7618], ["O", 0.1733, 0.8754, 0.7788], ["O", 0.9742, 0.1058, 0.7514], ["O", 0.6304, 0.9539, 0.5917], ["O", 0.8903, 0.4016, 0.532], ["O", 0.6277, 0.2711, 0.6919], ["O", 0.9962, 0.5047, 0.8116], ["O", 0.7024, 0.4818, 0.6984], ["O", 0.6602, 0.4942, 0.553], ["O", 0.6095, 0.4131, 0.6298], ["Si", 0.094, 0.9742, 0.6506], ["O", 0.4264, 0.5866, 0.5233], ["Si", 0.3464, 0.3551, 0.8656], ["Hf", 0.7831, 0.4819, 0.4972], ["O", 0.9476, 0.8603, 0.9956], ["O", 0.7012, 0.2004, 0.9886], ["O", 0.1695, 0.2292, 0.6292], ["Hf", 0.0506, 0.7024, 0.5763], ["O", 0.0224, 0.8718, 0.6308], ["O", 0.5977, 0.1512, 0.4617], ["Si", 0.706, 0.4433, 0.5972], ["O", 0.9006, 0.492, 0.7376], ["Si", 0.6828, 0.2028, 0.8717], ["Si", 0.404, 0.1435, 0.7376], ["O", 0.0269, 0.0022, 0.5031], ["O", 0.2826, 0.5588, 0.6498], ["Si", 0.6447, 0.8838, 0.8228], ["O", 0.3746, 0.7836, 0.7809], ["O", 0.1237, 0.0869, 0.5666], ["O", 0.8305, 0.6707, 0.8316], ["O", 0.3708, 0.238, 0.8878], ["O", 0.4794, 0.2059, 0.9526], ["Si", 0.6727, 0.4018, 0.8108], ["Si", 0.7118, 0.6438, 0.809], ["Si", 0.8993, 0.8831, 0.6086], ["O", 0.5353, 0.1096, 0.737], ["Hf", 0.152, 0.021, 0.7504], ["O", 0.2955, 0.6043, 0.8287], ["O", 0.8041, 0.8799, 0.6426], ["O", 0.925, 0.4665, 0.8865], ["Hf", 0.3202, 0.863, 0.9177], ["O", 0.4085, 0.9775, 0.4666], ["Hf", 0.8387, 0.0194, 0.5186], ["O", 0.6126, 0.5491, 0.4709], ["O", 0.6272, 0.7502, 0.8129], ["O", 0.7144, 0.8977, 0.8638], ["O", 0.2635, 0.8948, 0.8551], ["O", 0.0036, 0.6092, 0.5286], ["O", 0.5346, 0.2503, 0.5339], ["O", 0.9931, 0.7703, 0.4764], ["O", 0.8653, 0.4326, 0.4479], ["O", 0.8881, 0.7507, 0.5915], ["O", 0.4337, 0.3769, 0.8305], ["Hf", 0.6249, 0.9262, 0.6487], ["O", 0.3471, 0.1605, 0.5134], ["O", 0.007, 0.8303, 0.8817], ["O", 0.3494, 0.1561, 0.6937], ["O", 0.2441, 0.4279, 0.4814], ["O", 0.0932, 0.1163, 0.9822], ["Si", 0.5852, 0.923, 0.5478], ["O", 0.0858, 0.727, 0.8195], ["O", 0.7459, 0.2547, 0.911], ["O", 0.7731, 0.1204, 0.8477], ["O", 0.7761, 0.0498, 0.9367], ["Si", 0.1662, 0.5502, 0.6264], ["Si", 0.4527, 0.1454, 0.9108], ["O", 0.3429, 0.3609, 0.5536], ["O", 0.9827, 0.2536, 0.5844], ["O", 0.5185, 0.9403, 0.825], ["Si", 0.4448, 0.3714, 0.7821], ["Hf", 0.075, 0.3812, 0.8858], ["O", 0.6917, 0.3333, 0.4852], ["O", 0.1043, 0.9683, 0.6985], ["O", 0.9526, 0.6496, 0.9193], ["Hf", 0.3532, 0.0844, 0.6401], ["O", 0.8857, 0.9694, 0.572], ["Si", 0.7792, 0.1825, 0.9502], ["Si", 0.9226, 0.4336, 0.7804], ["O", 0.7174, 0.9462, 0.787], ["O", 0.0876, 0.6861, 0.9848], ["O", 0.7796, 0.5475, 0.6141], ["Si", 0.1231, 0.9754, 0.5377], ["Si", 0.1322, 0.3267, 0.6626], ["Hf", 0.2858, 0.5046, 0.5303], ["O", 0.227, 0.3628, 0.6941], ["O", 0.0152, 0.0817, 0.6361], ["O", 0.1328, 0.5499, 0.8768], ["O", 0.4098, 0.825, 0.9644], ["O", 0.2276, 0.6175, 0.7329], ["O", 0.1126, 0.2488, 0.9199], ["Hf", 0.776, 0.6968, 0.6413], ["O", 0.6839, 0.0522, 0.6834], ["Si", 0.0271, 0.2256, 0.7336], ["Si", 0.6529, 0.1511, 0.7146], ["O", 0.9978, 0.0516, 0.9091], ["Si", 0.0355, 0.1509, 0.9384], ["O", 0.3283, 0.4684, 0.893], ["O", 0.6148, 0.6615, 0.9753], ["Hf", 0.5856, 0.6278, 0.5241], ["Si", 0.5708, 0.2654, 0.4873], ["Si", 0.8714, 0.2886, 0.5581], ["Si", 0.0704, 0.1635, 0.6023], ["Hf", 0.0933, 0.898, 0.8354], ["O", 0.3302, 0.0375, 0.759], ["Hf", 0.8225, 0.0703, 0.7917], ["O", 0.8031, 0.3846, 0.7963], ["O", 0.0241, 0.2718, 0.6887], ["O", 0.0951, 0.434, 0.6361], ["O", 0.582, 0.3773, 0.7749], ["O", 0.5757, 0.7871, 0.5404], ["Si", 0.4044, 0.2396, 0.5509], ["Si", 0.6031, 0.4021, 0.6788], ["Hf", 0.9787, 0.6319, 0.8539], ["O", 0.464, 0.973, 0.652], ["Si", 0.0646, 0.6591, 0.4895], ["O", 0.0026, 0.3205, 0.7688], ["Si", 0.7892, 0.5626, 0.7227], ["O", 0.2177, 0.3366, 0.8456], ["O", 0.4715, 0.3446, 0.4654], ["O", 0.0072, 0.2691, 0.8466], ["O", 0.2205, 0.9853, 0.6333], ["O", 0.0994, 0.8526, 0.5573], ["Hf", 0.3228, 0.4969, 0.7047], ["O", 0.6563, 0.5292, 0.828], ["O", 0.185, 0.5642, 0.577], ["O", 0.9372, 0.9723, 0.8259], ["O", 0.8278, 0.4842, 0.9596], ["O", 0.7652, 0.6552, 0.5026], ["O", 0.6793, 0.9724, 0.5169], ["O", 0.3903, 0.2484, 0.7687], ["O", 0.2914, 0.6962, 0.9028], ["O", 0.054, 0.4606, 0.9465], ["O", 0.8334, 0.6621, 0.6939], ["O", 0.0762, 0.6521, 0.6317], ["O", 0.7709, 0.3234, 0.5891], ["Hf", 0.8559, 0.9596, 0.8862], ["O", 0.4795, 0.4447, 0.691], ["O", 0.8504, 0.9333, 0.4638], ["O", 0.6503, 0.3093, 0.8449], ["Hf", 0.3643, 0.9244, 0.8066], ["O", 0.201, 0.6769, 0.5006], ["O", 0.3882, 0.0242, 0.9135], ["Hf", 0.2333, 0.6924, 0.7833], ["O", 0.7473, 0.164, 0.75], ["O", 0.3713, 0.4676, 0.7623], ["Si", 0.3682, 0.0199, 0.5095], ["O", 0.8412, 0.1824, 0.5286], ["O", 0.3984, 0.1726, 0.5925], ["O", 0.1586, 0.1986, 0.7482], ["O", 0.8496, 0.8517, 0.932], ["Hf", 0.0143, 0.7997, 0.9434], ["O", 0.4602, 0.9816, 0.5427], ["O", 0.6256, 0.7552, 0.6509], ["O", 0.0838, 0.5838, 0.4494], ["O", 0.1467, 0.068, 0.8144], ["O", 0.5695, 0.134, 0.8842], ["Hf", 0.1264, 0.2333, 0.8109], ["O", 0.9174, 0.2134, 0.9598]]}, "definitions": "The barrier for holes is the channel's valence edge less the insulator's, and that for electrons is the insulator's conduction edge less the channel's. By our own rule, the glass's valence edge passes over one filled level for every 20 anions, which in oxides usually puts it 0.2 to 0.7 eV under the highest, and with nitrogen can put it further. Its conduction edge passes over up to as many empty levels that are spread over fewer than ten atoms.", "run_times": ["r²SCAN and HSE06 on the channel's crystal in our DFT code (8 atoms): 279 s on 16 vCPUs (AMD EPYC).", "melt, quench and vibrations of the glass with PET-MAD, 6 runs (105 atoms): 2,410 to 2,754 s each on 4 vCPUs (AMD EPYC).", "r²SCAN relaxation of the glass in our DFT code, 6 runs (105 atoms): 123 to 707 s each on 16 vCPUs (AMD EPYC, Intel Xeon).", "levels of the glass in our DFT code, once with HSE06 and twice with dielectric-dependent PBE0, 6 runs (105 atoms): 325 to 522 s each on 16 vCPUs (AMD EPYC).", "melt and quench of the insulator on the channel with PET-MAD, 10 runs (250 atoms): 879 to 1,473 s each on 16 vCPUs (AMD EPYC, Intel Xeon).", "r²SCAN relaxation of the stack in our DFT code, 10 runs (250 atoms): 295 to 1,118 s each on 16 vCPUs (AMD EPYC, Intel Xeon)."]}